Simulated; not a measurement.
{"formula": "Ba3MgSb2O9", "space_group": "P6_3/mmc", "property": "infrared spectrum", "method": {"name": "r²SCAN, from the harmonic vibrations at Γ and the Born charges", "program": "dft", "known_error": "In our tests of r²SCAN on 200 measured infrared and Raman lines of 41 crystals, half of the frequencies were within 1.6% and nine in ten within 7%, soft ones worst, but no intensity was compared with a measurement."}, "notes": ["By symmetry, the optical modes are 5A1g + 6E1g + 8E2g, seen in Raman spectra alone; 6A2u + 8E1u, seen in infrared spectra alone; and A1u + 2A2g + 6B1g + 2B1u + B2g + 6B2u + 7E2u, seen in neither.", "The lines are at their harmonic, transverse frequencies. Stability away from Γ wasn't calculated. Intensities are areas, averaged over directions and for a mole of the formula as it's written. A relative one has the largest as 100, and is null where symmetry forbids the line. Brackets give the direction of the field that is absorbed. Only the main shares of the kinetic energy are given. A line with no motion named may still stretch bonds.", "The values leave out spin–orbit coupling.", "The remaining notes are on the crystal's structure and ground state.", "The gap in r²SCAN is typically 20 to 30% too narrow, by our tests."], "caution": "Some of these results are doubtful; see the notes after them.", "values": {"infrared_active_lines": 14, "strongest_line_cm-1": 295, "its_intensity_km_per_mol": 1892, "total_intensity_km_per_mol": 9464, "highest_polar_longitudinal_frequency_cm-1": 747, "lines": [{"frequency_cm-1": 56, "symmetry": "E2g", "relative_intensity": null, "raman_active": true, "kinetic_energy": "Ba 57%, Sb 26%, O 16%"}, {"frequency_cm-1": 57, "symmetry": "E2u", "relative_intensity": null, "raman_active": false, "kinetic_energy": "Ba 55%, Sb 22%, O 18%"}, {"frequency_cm-1": 58, "symmetry": "E1g", "relative_intensity": null, "raman_active": true, "kinetic_energy": "O 52%, Ba 25%, Sb 23%"}, {"frequency_cm-1": 78, "symmetry": "A2g", "relative_intensity": null, "raman_active": false, "kinetic_energy": "O 100%"}, {"frequency_cm-1": 82, "symmetry": "B1g", "relative_intensity": null, "raman_active": false, "kinetic_energy": "Ba 95%"}, {"frequency_cm-1": 92, "symmetry": "A1g", "relative_intensity": null, "raman_active": true, "kinetic_energy": "Ba 98%"}, {"frequency_cm-1": 94, "symmetry": "A2u (∥ c)", "relative_intensity": 0, "raman_active": false, "kinetic_energy": "Ba 97%"}, {"frequency_cm-1": 98, "symmetry": "B1g", "relative_intensity": null, "raman_active": false, "kinetic_energy": "Ba 95%"}, {"frequency_cm-1": 99, "symmetry": "A2u (∥ c)", "relative_intensity": 22, "raman_active": false, "kinetic_energy": "Ba 50%, Sb 29%, O 21%"}, {"frequency_cm-1": 102, "symmetry": "B2u", "relative_intensity": null, "raman_active": false, "kinetic_energy": "Ba 97%"}, {"frequency_cm-1": 106, "symmetry": "E1u (⊥ c)", "relative_intensity": 5, "raman_active": false, "kinetic_energy": "Ba 96%"}, {"frequency_cm-1": 108, "symmetry": "E1g", "relative_intensity": null, "raman_active": true, "kinetic_energy": "Ba 73%, O 25%"}, {"frequency_cm-1": 110, "symmetry": "E2g", "relative_intensity": null, "raman_active": true, "kinetic_energy": "Ba 98%"}, {"frequency_cm-1": 119, "symmetry": "E2u", "relative_intensity": null, "raman_active": false, "kinetic_energy": "Ba 44%, O 32%, Sb 22%"}, {"frequency_cm-1": 124, "symmetry": "E1u (⊥ c)", "relative_intensity": 50, "raman_active": false, "kinetic_energy": "Ba 52%, Sb 24%, O 23%"}, {"frequency_cm-1": 124, "symmetry": "E2g", "relative_intensity": null, "raman_active": true, "kinetic_energy": "O 44%, Ba 38%, Sb 18%"}, {"frequency_cm-1": 135, "symmetry": "B2g", "relative_intensity": null, "raman_active": false, "kinetic_energy": "O 100%"}, {"frequency_cm-1": 142, "symmetry": "B1u", "relative_intensity": null, "raman_active": false, "kinetic_energy": "O 100%"}, {"frequency_cm-1": 144, "symmetry": "B1g", "relative_intensity": null, "raman_active": false, "kinetic_energy": "Sb 74%, O 19%"}, {"frequency_cm-1": 173, "symmetry": "E2g", "relative_intensity": null, "raman_active": true, "kinetic_energy": "O 76%, Sb 18%"}, {"frequency_cm-1": 190, "symmetry": "A1u", "relative_intensity": null, "raman_active": false, "kinetic_energy": "O 100%"}, {"frequency_cm-1": 202, "symmetry": "E1u (⊥ c)", "relative_intensity": 3, "raman_active": false, "kinetic_energy": "O 96%"}, {"frequency_cm-1": 209, "symmetry": "E1g", "relative_intensity": null, "raman_active": true, "kinetic_energy": "Sb 64%, O 34%"}, {"frequency_cm-1": 231, "symmetry": "B2u", "relative_intensity": null, "raman_active": false, "kinetic_energy": "Sb 39%, Mg 33%, O 28%"}, {"frequency_cm-1": 234, "symmetry": "E2u", "relative_intensity": null, "raman_active": false, "kinetic_energy": "O 60%, Sb 39%"}, {"frequency_cm-1": 235, "symmetry": "A2g", "relative_intensity": null, "raman_active": false, "kinetic_energy": "O 100%"}, {"frequency_cm-1": 243, "symmetry": "B1u", "relative_intensity": null, "raman_active": false, "kinetic_energy": "O 100%"}, {"frequency_cm-1": 278, "symmetry": "E2u", "relative_intensity": null, "raman_active": false, "kinetic_energy": "O 87%"}, {"frequency_cm-1": 282, "symmetry": "A1g", "relative_intensity": null, "raman_active": true, "kinetic_energy": "Sb 71%, O 28%"}, {"frequency_cm-1": 290, "symmetry": "E1u (⊥ c)", "relative_intensity": 24, "raman_active": false, "kinetic_energy": "O 93%"}, {"frequency_cm-1": 295, "symmetry": "A2u (∥ c)", "relative_intensity": 100, "raman_active": false, "kinetic_energy": "O 67%, Sb 22%"}, {"frequency_cm-1": 300, "symmetry": "E1u (⊥ c)", "relative_intensity": 68, "raman_active": false, "kinetic_energy": "Mg 89%"}, {"frequency_cm-1": 308, "symmetry": "E2u", "relative_intensity": null, "raman_active": false, "kinetic_energy": "Mg 83%"}, {"frequency_cm-1": 312, "symmetry": "A2u (∥ c)", "relative_intensity": 3, "raman_active": false, "kinetic_energy": "Mg 79%"}, {"frequency_cm-1": 321, "symmetry": "E1g", "relative_intensity": null, "raman_active": true, "kinetic_energy": "O 99%"}, {"frequency_cm-1": 329, "symmetry": "E2g", "relative_intensity": null, "raman_active": true, "kinetic_energy": "O 96%"}, {"frequency_cm-1": 343, "symmetry": "B2u", "relative_intensity": null, "raman_active": false, "kinetic_energy": "Sb 48%, Mg 47%"}, {"frequency_cm-1": 375, "symmetry": "B1g", "relative_intensity": null, "raman_active": false, "kinetic_energy": "O 95%"}, {"frequency_cm-1": 388, "symmetry": "E2g", "relative_intensity": null, "raman_active": true, "kinetic_energy": "O 78%, Sb 21%"}, {"frequency_cm-1": 392, "symmetry": "E1u (⊥ c)", "relative_intensity": 54, "raman_active": false, "kinetic_energy": "O 72%, Sb 23%"}, {"frequency_cm-1": 397, "symmetry": "A1g", "relative_intensity": null, "raman_active": true, "kinetic_energy": "O 78%, Sb 20%"}, {"frequency_cm-1": 421, "symmetry": "E1g", "relative_intensity": null, "raman_active": true, "kinetic_energy": "O 99%", "motion": "stretches Sb–O"}, {"frequency_cm-1": 423, "symmetry": "E2u", "relative_intensity": null, "raman_active": false, "kinetic_energy": "O 97%", "motion": "stretches Sb–O"}, {"frequency_cm-1": 431, "symmetry": "B2u", "relative_intensity": null, "raman_active": false, "kinetic_energy": "O 76%, Mg 18%"}, {"frequency_cm-1": 487, "symmetry": "E2g", "relative_intensity": null, "raman_active": true, "kinetic_energy": "O 96%", "motion": "stretches Sb–O"}, {"frequency_cm-1": 488, "symmetry": "E1u (⊥ c)", "relative_intensity": 23, "raman_active": false, "kinetic_energy": "O 96%", "motion": "stretches Sb–O"}, {"frequency_cm-1": 519, "symmetry": "A2u (∥ c)", "relative_intensity": 36, "raman_active": false, "kinetic_energy": "O 86%", "motion": "stretches Sb–O"}, {"frequency_cm-1": 585, "symmetry": "B1g", "relative_intensity": null, "raman_active": false, "kinetic_energy": "O 88%", "motion": "stretches Sb–O"}, {"frequency_cm-1": 613, "symmetry": "A1g", "relative_intensity": null, "raman_active": true, "kinetic_energy": "O 98%", "motion": "stretches Sb–O"}, {"frequency_cm-1": 613, "symmetry": "B2u", "relative_intensity": null, "raman_active": false, "kinetic_energy": "O 98%", "motion": "stretches Sb–O"}, {"frequency_cm-1": 641, "symmetry": "E2g", "relative_intensity": null, "raman_active": true, "kinetic_energy": "O 91%", "motion": "stretches Sb–O"}, {"frequency_cm-1": 642, "symmetry": "E1g", "relative_intensity": null, "raman_active": true, "kinetic_energy": "O 91%", "motion": "stretches Sb–O"}, {"frequency_cm-1": 671, "symmetry": "E1u (⊥ c)", "relative_intensity": 91, "raman_active": false, "kinetic_energy": "O 92%", "motion": "stretches Sb–O"}, {"frequency_cm-1": 672, "symmetry": "E2u", "relative_intensity": null, "raman_active": false, "kinetic_energy": "O 92%", "motion": "stretches Sb–O"}, {"frequency_cm-1": 717, "symmetry": "A2u (∥ c)", "relative_intensity": 21, "raman_active": false, "kinetic_energy": "O 97%", "motion": "stretches Sb–O"}, {"frequency_cm-1": 753, "symmetry": "B2u", "relative_intensity": null, "raman_active": false, "kinetic_energy": "O 92%", "motion": "stretches Sb–O"}, {"frequency_cm-1": 763, "symmetry": "B1g", "relative_intensity": null, "raman_active": false, "kinetic_energy": "O 95%", "motion": "stretches Sb–O"}, {"frequency_cm-1": 768, "symmetry": "A1g", "relative_intensity": null, "raman_active": true, "kinetic_energy": "O 94%", "motion": "stretches Sb–O"}]}, "structure": {"cell": {"a": 5.859, "c": 14.458}, "sites": [["Ba", "2b", 0, 0, 0.25], ["Ba", "4f", "1/3", "2/3", 0.0891], ["Mg", "2a", 0, 0, 0], ["Sb", "4f", "1/3", "2/3", 0.6512], ["O", "6h", 0.5184, 0.0368, 0.25], ["O", "12k", 0.1692, 0.3384, 0.5837]], "relaxed_in": "r²SCAN", "starting_structure": "a measured one from the Crystallography Open Database"}, "ground_state": {"method": "r²SCAN", "program": "dft", "energy_above_hull_meV_per_atom": 0, "magnetic_order": "none"}, "notes_on_the_results": {"notes": ["The second strongest line, at 671 cm⁻¹, is 91% as strong as the strongest, so a small error could make them change places.", "The Born charges, as means over directions and each element's atoms, are 2.77 for Ba, 2.56 for Mg, 4.00 for Sb and −2.10 for O."]}, "run_times": {"this_property": ["r²SCAN DFPT Γ-point phonons, permittivity and Born charges with their ground state (30 atoms, 32 k-points, 72-point k-mesh for the field's response in a reduced basis): 10 min on 16 vCPUs (AMD EPYC)."]}}